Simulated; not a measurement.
{"series": "The cleavage of hcp Y", "what_changes": "the plane", "about": "These values are gathered from the members' own records, and the series may have further members that aren't given here. A pair of members is compared in the methods that have both. The methods disagree on it if two put it in opposite orders, each by more than any stated margin, and it's otherwise too close to tell if one is within that margin. Signs are counted likewise. A percentage is null where the mean size is within the margin. Agreement between methods doesn't show that they're right.", "quantities": [{"quantity": "the lowest relaxed work of separation, in J/m²", "methods_and_checks": ["The work of separation is the energy to part the crystal at a cut, per unit area, and so is the sum of the two new faces' energies. The rigid one moves the two sides apart with no atom relaxed, and the traction is its slope with the opening. r²SCAN relaxed a member in VASP 6.6.1 (a patched build), and any other functional is a single point on its structures, strained to its own lattice but for HSE06 and r²SCAN+rVV10. The main method missed its check against published measurements, most of them taken from abstracts or at second hand: Griffith's toughness was off by 64% (1.3 MPa√m) at the median of 12 measured planes of metallic crystals, and too low in 9, as plastic flow adds to the real one, and the order was right in 60% of the pairs whose measurements differ by over 30%. The plane of lowest toughness was one that is seen to cleave most readily in 36 of 47 crystals."], "members": [{"member": "(0 0 0 1)", "note": "r²SCAN gives the unstrained Y moments of up to 0.39 μB, which lower it by 30 meV an atom. It isn't a ferromagnet, so that was taken as the functional's error, and its own atoms were given no moments.", "r2SCAN": 2.22, "PBEsol": 2.22, "RPBE": 1.866, "r2SCAN+rVV10": 2.44}, {"member": "(1 0 -1 0)", "note": "r²SCAN gives the unstrained Y moments of up to 0.39 μB, which lower it by 30 meV an atom. It isn't a ferromagnet, so that was taken as the functional's error, and its own atoms were given no moments.", "r2SCAN": 2.08, "PBEsol": 2.15, "RPBE": 1.791, "r2SCAN+rVV10": 2.3}, {"member": "(1 0 -1 1)", "note": "r²SCAN gives the unstrained Y moments of up to 0.39 μB, which lower it by 30 meV an atom. It isn't a ferromagnet, so that was taken as the functional's error, and its own atoms were given no moments.", "r2SCAN": 2.11, "PBEsol": 2.19, "RPBE": 1.81, "r2SCAN+rVV10": 2.33}, {"member": "(0 1 -1 2)", "note": "r²SCAN gives the unstrained Y moments of up to 0.39 μB, which lower it by 30 meV an atom. It isn't a ferromagnet, so that was taken as the functional's error, and its own atoms were given no moments.", "r2SCAN": 2.16, "PBEsol": 2.26, "RPBE": 1.886, "r2SCAN+rVV10": 2.39}, {"member": "(1 1 -2 0)", "note": "r²SCAN gives the unstrained Y moments of up to 0.39 μB, which lower it by 30 meV an atom. It isn't a ferromagnet, so that was taken as the functional's error, and its own atoms were given no moments.", "r2SCAN": 2.18, "PBEsol": 2.23, "RPBE": 1.877, "r2SCAN+rVV10": 2.4}], "agreement": {"margin": 0.03, "all methods": {"on_each_member's_sign": {"agree": 5, "disagree": 0}, "on_each_pair's_order": {"agree": 5, "disagree": 1, "too_close_to_tell": 4}}, "PBEsol against r2SCAN": {"on_each_member's_sign": {"agree": 5, "disagree": 0}, "on_each_pair's_order": {"agree": 5, "disagree": 1, "too_close_to_tell": 4}, "mean_difference": 0.06, "mean_absolute_difference_as_percent_of_the_mean_size": 2.8, "mean_absolute_difference_in_changes_between_members_as_percent_of_their_mean_size": 65.7}, "RPBE against r2SCAN": {"on_each_member's_sign": {"agree": 5, "disagree": 0}, "on_each_pair's_order": {"agree": 6, "disagree": 0, "too_close_to_tell": 4}, "mean_difference": -0.304, "mean_absolute_difference_as_percent_of_the_mean_size": 14.1, "mean_absolute_difference_in_changes_between_members_as_percent_of_their_mean_size": 49.7}, "r2SCAN+rVV10 against r2SCAN": {"on_each_member's_sign": {"agree": 5, "disagree": 0}, "on_each_pair's_order": {"agree": 8, "disagree": 0, "too_close_to_tell": 2}, "mean_difference": 0.222, "mean_absolute_difference_as_percent_of_the_mean_size": 10.3, "mean_absolute_difference_in_changes_between_members_as_percent_of_their_mean_size": 5.7}}}, {"quantity": "the rigid work of separation, in J/m²", "methods_and_checks": ["The work of separation is the energy to part the crystal at a cut, per unit area, and so is the sum of the two new faces' energies. The rigid one moves the two sides apart with no atom relaxed, and the traction is its slope with the opening. r²SCAN relaxed a member in VASP 6.6.1 (a patched build), and any other functional is a single point on its structures, strained to its own lattice but for HSE06 and r²SCAN+rVV10. The main method missed its check against published measurements, most of them taken from abstracts or at second hand: Griffith's toughness was off by 64% (1.3 MPa√m) at the median of 12 measured planes of metallic crystals, and too low in 9, as plastic flow adds to the real one, and the order was right in 60% of the pairs whose measurements differ by over 30%. The plane of lowest toughness was one that is seen to cleave most readily in 36 of 47 crystals."], "members": [{"member": "(0 0 0 1)", "note": "r²SCAN gives the unstrained Y moments of up to 0.39 μB, which lower it by 30 meV an atom. It isn't a ferromagnet, so that was taken as the functional's error, and its own atoms were given no moments.", "r2SCAN": 2.22, "PBEsol": 2.23, "RPBE": 1.879, "r2SCAN+rVV10": 2.45}, {"member": "(1 0 -1 0)", "note": "r²SCAN gives the unstrained Y moments of up to 0.39 μB, which lower it by 30 meV an atom. It isn't a ferromagnet, so that was taken as the functional's error, and its own atoms were given no moments.", "r2SCAN": 2.15, "PBEsol": 2.22, "RPBE": 1.856, "r2SCAN+rVV10": 2.38}, {"member": "(1 0 -1 1)", "note": "r²SCAN gives the unstrained Y moments of up to 0.39 μB, which lower it by 30 meV an atom. It isn't a ferromagnet, so that was taken as the functional's error, and its own atoms were given no moments.", "r2SCAN": 2.18, "PBEsol": 2.25, "RPBE": 1.875, "r2SCAN+rVV10": 2.4}, {"member": "(0 1 -1 2)", "note": "r²SCAN gives the unstrained Y moments of up to 0.39 μB, which lower it by 30 meV an atom. It isn't a ferromagnet, so that was taken as the functional's error, and its own atoms were given no moments.", "r2SCAN": 2.28, "PBEsol": 2.35, "RPBE": 1.971, "r2SCAN+rVV10": 2.51}, {"member": "(1 1 -2 0)", "note": "r²SCAN gives the unstrained Y moments of up to 0.39 μB, which lower it by 30 meV an atom. It isn't a ferromagnet, so that was taken as the functional's error, and its own atoms were given no moments.", "r2SCAN": 2.24, "PBEsol": 2.3, "RPBE": 1.938, "r2SCAN+rVV10": 2.47}], "agreement": {"margin": 0.03, "all methods": {"on_each_member's_sign": {"agree": 5, "disagree": 0}, "on_each_pair's_order": {"agree": 6, "disagree": 0, "too_close_to_tell": 4}}, "PBEsol against r2SCAN": {"on_each_member's_sign": {"agree": 5, "disagree": 0}, "on_each_pair's_order": {"agree": 6, "disagree": 0, "too_close_to_tell": 4}, "mean_difference": 0.056, "mean_absolute_difference_as_percent_of_the_mean_size": 2.5, "mean_absolute_difference_in_changes_between_members_as_percent_of_their_mean_size": 40.6}, "RPBE against r2SCAN": {"on_each_member's_sign": {"agree": 5, "disagree": 0}, "on_each_pair's_order": {"agree": 6, "disagree": 0, "too_close_to_tell": 4}, "mean_difference": -0.31, "mean_absolute_difference_as_percent_of_the_mean_size": 14.0, "mean_absolute_difference_in_changes_between_members_as_percent_of_their_mean_size": 31.6}, "r2SCAN+rVV10 against r2SCAN": {"on_each_member's_sign": {"agree": 5, "disagree": 0}, "on_each_pair's_order": {"agree": 8, "disagree": 0, "too_close_to_tell": 2}, "mean_difference": 0.228, "mean_absolute_difference_as_percent_of_the_mean_size": 10.3, "mean_absolute_difference_in_changes_between_members_as_percent_of_their_mean_size": 6.3}}}, {"quantity": "the peak of the rigid traction, in GPa", "methods_and_checks": ["The work of separation is the energy to part the crystal at a cut, per unit area, and so is the sum of the two new faces' energies. The rigid one moves the two sides apart with no atom relaxed, and the traction is its slope with the opening. r²SCAN relaxed a member in VASP 6.6.1 (a patched build), and any other functional is a single point on its structures, strained to its own lattice but for HSE06 and r²SCAN+rVV10. The main method missed its check against published measurements, most of them taken from abstracts or at second hand: Griffith's toughness was off by 64% (1.3 MPa√m) at the median of 12 measured planes of metallic crystals, and too low in 9, as plastic flow adds to the real one, and the order was right in 60% of the pairs whose measurements differ by over 30%. The plane of lowest toughness was one that is seen to cleave most readily in 36 of 47 crystals."], "members": [{"member": "(0 0 0 1)", "note": "r²SCAN gives the unstrained Y moments of up to 0.39 μB, which lower it by 30 meV an atom. It isn't a ferromagnet, so that was taken as the functional's error, and its own atoms were given no moments.", "r2SCAN": 8.34, "PBEsol": 8.31, "RPBE": 7.12, "r2SCAN+rVV10": 8.76}, {"member": "(1 0 -1 0)", "note": "r²SCAN gives the unstrained Y moments of up to 0.39 μB, which lower it by 30 meV an atom. It isn't a ferromagnet, so that was taken as the functional's error, and its own atoms were given no moments.", "r2SCAN": 9.05, "PBEsol": 9.3, "RPBE": 7.9, "r2SCAN+rVV10": 9.48}, {"member": "(1 0 -1 1)", "note": "r²SCAN gives the unstrained Y moments of up to 0.39 μB, which lower it by 30 meV an atom. It isn't a ferromagnet, so that was taken as the functional's error, and its own atoms were given no moments.", "r2SCAN": 8.8, "PBEsol": 9.25, "RPBE": 7.8, "r2SCAN+rVV10": 9.23}, {"member": "(0 1 -1 2)", "note": "r²SCAN gives the unstrained Y moments of up to 0.39 μB, which lower it by 30 meV an atom. It isn't a ferromagnet, so that was taken as the functional's error, and its own atoms were given no moments.", "r2SCAN": 8.89, "PBEsol": 9.36, "RPBE": 7.91, "r2SCAN+rVV10": 9.32}, {"member": "(1 1 -2 0)", "note": "r²SCAN gives the unstrained Y moments of up to 0.39 μB, which lower it by 30 meV an atom. It isn't a ferromagnet, so that was taken as the functional's error, and its own atoms were given no moments.", "r2SCAN": 9.26, "PBEsol": 9.64, "RPBE": 8.21, "r2SCAN+rVV10": 9.69}], "agreement": {"margin": 0.3, "all methods": {"on_each_member's_sign": {"agree": 5, "disagree": 0}, "on_each_pair's_order": {"agree": 5, "disagree": 0, "too_close_to_tell": 5}}, "PBEsol against r2SCAN": {"on_each_member's_sign": {"agree": 5, "disagree": 0}, "on_each_pair's_order": {"agree": 5, "disagree": 0, "too_close_to_tell": 5}, "mean_difference": 0.304, "mean_absolute_difference_as_percent_of_the_mean_size": 3.6, "mean_absolute_difference_in_changes_between_members_as_percent_of_their_mean_size": 57.4}, "RPBE against r2SCAN": {"on_each_member's_sign": {"agree": 5, "disagree": 0}, "on_each_pair's_order": {"agree": 5, "disagree": 0, "too_close_to_tell": 5}, "mean_difference": -1.08, "mean_absolute_difference_as_percent_of_the_mean_size": 12.2, "mean_absolute_difference_in_changes_between_members_as_percent_of_their_mean_size": 30.1}, "r2SCAN+rVV10 against r2SCAN": {"on_each_member's_sign": {"agree": 5, "disagree": 0}, "on_each_pair's_order": {"agree": 6, "disagree": 0, "too_close_to_tell": 4}, "mean_difference": 0.428, "mean_absolute_difference_as_percent_of_the_mean_size": 4.8, "mean_absolute_difference_in_changes_between_members_as_percent_of_their_mean_size": 1.0}}}, {"quantity": "Griffith's toughness at its least, in MPa√m", "methods_and_checks": ["The work of separation is the energy to part the crystal at a cut, per unit area, and so is the sum of the two new faces' energies. The rigid one moves the two sides apart with no atom relaxed, and the traction is its slope with the opening. r²SCAN relaxed a member in VASP 6.6.1 (a patched build), and any other functional is a single point on its structures, strained to its own lattice but for HSE06 and r²SCAN+rVV10. The main method missed its check against published measurements, most of them taken from abstracts or at second hand: Griffith's toughness was off by 64% (1.3 MPa√m) at the median of 12 measured planes of metallic crystals, and too low in 9, as plastic flow adds to the real one, and the order was right in 60% of the pairs whose measurements differ by over 30%. The plane of lowest toughness was one that is seen to cleave most readily in 36 of 47 crystals."], "members": [{"member": "(0 0 0 1)", "note": "r²SCAN gives the unstrained Y moments of up to 0.39 μB, which lower it by 30 meV an atom. It isn't a ferromagnet, so that was taken as the functional's error, and its own atoms were given no moments.", "r2SCAN": 0.385}, {"member": "(1 0 -1 0)", "note": "r²SCAN gives the unstrained Y moments of up to 0.39 μB, which lower it by 30 meV an atom. It isn't a ferromagnet, so that was taken as the functional's error, and its own atoms were given no moments.", "r2SCAN": 0.372}, {"member": "(1 0 -1 1)", "note": "r²SCAN gives the unstrained Y moments of up to 0.39 μB, which lower it by 30 meV an atom. It isn't a ferromagnet, so that was taken as the functional's error, and its own atoms were given no moments.", "r2SCAN": 0.37}, {"member": "(0 1 -1 2)", "note": "r²SCAN gives the unstrained Y moments of up to 0.39 μB, which lower it by 30 meV an atom. It isn't a ferromagnet, so that was taken as the functional's error, and its own atoms were given no moments.", "r2SCAN": 0.372}, {"member": "(1 1 -2 0)", "note": "r²SCAN gives the unstrained Y moments of up to 0.39 μB, which lower it by 30 meV an atom. It isn't a ferromagnet, so that was taken as the functional's error, and its own atoms were given no moments.", "r2SCAN": 0.381}]}]}